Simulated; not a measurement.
{"formula": "KNa2Sn2Cl7", "space_group": "Imm2", "property": "effective masses", "method": {"name": "r²SCAN+rVV10 without spin–orbit coupling or phonons, as the bare bands' conductivity masses, averaged over each edge's carriers at 300 K", "program": "The DFT code and BoltzTraP2 26.3.1", "known_error": "In our tests against HSE06 with spin–orbit coupling, r²SCAN's mean masses were 8% off for the electrons of 12 semiconductors and 13% off for the holes of nine, which were mostly too light."}, "notes": ["A carrier's mass is the harmonic mean over directions.", "The distance to the next band is the least at one k-point, among the states within 0.1 eV of the edge.", "Spin–orbit coupling on its heavy atoms can change the masses markedly.", "Values are capped at 50 mₑ. A heavier mass is only rough, and the interpolation's noise can make it far too light.", "Coordinates of k are in the reciprocal axes of the conventional cell.", "The remaining notes are on the crystal's structure and ground state.", "The gap of a halide in r²SCAN+rVV10 is typically 25 to 35% too narrow, by our tests.", "With spin–orbit coupling a gap in r²SCAN+rVV10 is usually too narrow, so it needn't be nearer the real one than the gap without."], "values": {"electron_mass_mₑ": 0.53, "electron_masses_by_direction_mₑ": {"along a": 0.21, "along c": 1.0, "along b": 13}, "electron_density_of_states_mass_mₑ": 1.2, "effective_density_of_conduction_states_at_300_K_per_cm3": 3.4e+19, "conduction_bottom_at": "zone-boundary point k = (0.5, 0.5, 0.5)", "distance_to_the_next_conduction_band_eV": 0.15, "hole_mass_mₑ": 0.43, "hole_masses_by_direction_mₑ": {"along a": 0.26, "along c": 0.33, "along b": "over 50"}, "hole_density_of_states_mass_mₑ": 1.1, "effective_density_of_valence_states_at_300_K_per_cm3": 2.7e+19, "valence_top_at": "zone-boundary point k = (0.5, 0.5, 0.5)", "distance_to_the_next_valence_band_eV": 0.3}, "structure": {"cell": {"a": 5.569, "b": 22.147, "c": 5.706}, "sites": [["K", "2a", 0, 0, 0], ["Na", "4d", 0, 0.2511, 0.3326], ["Sn", "4d", 0, 0.3765, 0.8496], ["Cl", "2b", 0, 0.5, 0.8027], ["Cl", "4d", 0, 0.1219, 0.3254], ["Cl", "4d", 0, 0.2491, 0.8288], ["Cl", "4d", 0, 0.3777, 0.399]], "relaxed_in": "r²SCAN+rVV10", "starting_structure": "a calculated one from the Alexandria database"}, "ground_state": {"method": "r²SCAN+rVV10", "program": "dft", "energy_above_hull_meV_per_atom": 70, "magnetic_order": "none"}, "notes_on_the_results": {"notes": ["Holes, whose edge lies at the zone-boundary point k = (0.5, 0.5, 0.5): 0.26 mₑ along a, 0.33 along c and 21000 along b, with a harmonic mean of 0.43. Their density-of-states mass, with all bands and valleys, is 1.06 mₑ. At the edge's own wavevector, the next band lies 0.30 eV lower. Among the states within 0.1 eV of the edge, that vertical distance is no smaller."]}, "run_times": {"this_property": ["r²SCAN+rVV10 single point with band energies, 6 runs (12 atoms, 25 k-points): from 11 s (bands at 34 k-points) to 47 s (bands at 255 k-points) on 16 vCPUs, summing to 2.7 min.", "BoltzTraP2, band interpolation and Boltzmann transport (12 atoms, 6 bands, 635 irreducible k-points): 13 s on 4 vCPUs (AMD EPYC).", "Together these used 44 vCPU-minutes."]}}